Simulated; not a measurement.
{"formula": "PdCuZnGa", "space_group": "F-43m", "property": "plasma frequency and Fermi velocity", "method": {"name": "r²SCAN", "program": "The DFT code and BoltzTraP2 26.3.1", "known_error": "In our tests on 28 metals, its plasma frequencies missed the measured ones by 13% in the median and were mostly too high, most of all in the magnets Fe and FeSn, at 1.7 and 2.6 times the measured."}, "notes": ["BoltzTraP2 interpolated the bands from 145 irreducible k-points. The sums over the Fermi surface are at 300 K, without spin–orbit coupling. The plasma frequency is Drude's, unscreened. All electrons are taken to have one mean free path λ, which isn't calculated. Correlations that make electrons heavier are left out."], "structure": {"cell": {"a": 6.008}, "sites": [["Pd", "4a", 0, 0, 0], ["Cu", "4b", 0.5, 0.5, 0.5], ["Zn", "4c", 0.25, 0.25, 0.25], ["Ga", "4d", 0.75, 0.75, 0.75]], "relaxed_in": "r²SCAN", "starting_structure": "a calculated one from the Open Quantum Materials Database"}, "values": {"plasma_frequency_eV": 8.81, "rms_fermi_velocity_1e5_m_per_s": 12.2, "resistivity_times_mean_free_path_1e-16_ohm_m2": 7.78}, "ground_state": {"method": "r²SCAN", "program": "dft", "energy_above_hull_meV_per_atom": 47, "magnetic_order": "none"}, "notes_on_the_results": {"notes": ["On their own k-mesh, these sums have 0.27 states per eV and atom at the Fermi level."]}, "run_times": {"this_property": ["r²SCAN single point with band energies, 3 runs (4 atoms, 9×9×9 k-mesh): from 6 s (bands at 56 k-points) to 12 s (bands at 320 k-points) on 4 vCPUs (AMD EPYC), summing to 25 s.", "BoltzTraP2, band interpolation and Boltzmann transport, 2 runs (4 atoms, 3 bands): 7 s (56 irreducible k-points) and 7 s (145 irreducible k-points) on 4 vCPUs (AMD EPYC).", "Together these used 2.6 vCPU-minutes."]}}